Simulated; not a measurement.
{"formula": "CeNiC2", "space_group": "Amm2", "property": "magnetic ground state among collinear orders", "method": {"name": "r²SCAN", "program": "dft", "known_error": "On compounds of Ce, Yb and the actinides in our tests, it told rightly whether a magnet has a net moment or is an antiferromagnet in 29 of 41, and gave moments to 30 of 43 that have no magnetic order."}, "notes": ["The moments are spins alone, and a site's is that within a sphere whose radius is about 0.4 of its atom's shortest bond.", "r²SCAN leaves the 4f electron of trivalent Ce at the Fermi level, which can make an insulator a metal. A partly filled 4f shell has several states in r²SCAN, and a calculation can end in one that is up to 0.1 eV per atom above the lowest.", "r²SCAN can give a metal moments that are too large, or that the real one lacks, and can choose the wrong order.", "The moment on Ce is the spin alone, without the orbital moment, which opposes the spin and is usually larger."], "caution": "Some of these results are doubtful; see the notes after them.", "values": {"magnetic_order": "antiferromagnetic", "kind_of_order_is_decided_in_this_method": false, "net_moment_μB_per_formula_unit": 0.0, "site_moments_μB": {"Ce": [0.76, -0.76]}, "list_of_orders": [{"order": "the ground state's order (spins opposed in all of the Ce–Ce pairs at 3.78 Å, all at 3.86 Å and none at 6.06 Å)", "energy_meV_per_magnetic_atom": -77}, {"order": "spins opposed in none of the Ce–Ce pairs at 3.78 Å, all at 3.86 Å and none at 6.06 Å", "energy_meV_per_magnetic_atom": -77}, {"order": "spins opposed in half of the Ce–Ce pairs at 3.78 Å, all at 3.86 Å and none at 6.06 Å", "energy_meV_per_magnetic_atom": -66}, {"order": "spins opposed in half of the Ce–Ce pairs at 3.78 Å, all at 3.86 Å and all at 6.06 Å", "energy_meV_per_magnetic_atom": -63}, {"order": "parallel spins", "energy_meV_per_magnetic_atom": 0}]}, "structure": {"cell": {"a": 3.87, "b": 4.506, "c": 6.047}, "sites": [["Ce", "2a", 0, 0, 0], ["Ni", "2b", 0.5, 0, 0.3943], ["C", "4e", 0.5, 0.1524, 0.7036]], "relaxed_in": "r²SCAN", "starting_structure": "a calculated one from the Materials Project"}, "ground_state": {"method": "r²SCAN", "program": "dft", "energy_above_hull_meV_per_atom": 0}, "notes_on_the_results": {"notes": ["By their coarse meshes of k-points, the list's energies can be several meV off.", "Learned potentials relaxed some other structures of this formula and put them higher, and DFT didn't calculate them, so one may still be lower.", "The magnetic order is undecided, since the states that were compared may fill their orbitals differently. The values are for the one that ends lowest. Spins are opposed in all of the Ce–Ce pairs at 3.77 Å and in all at 3.87 Å. The spins form alternating (102) layers, 2.4 Å apart.", "This is the lowest state found from ten collinear starts. The list's distances and energies, per Ce, are from rougher runs with fewer k-points, on the structure relaxed from parallel spins. With the two compared states relaxed and with the full k-points, this state lies 77 meV per Ce below parallel spins. The list leaves out further states, from −59 up.", "In our runs on such 4f spins, the parallel order and the best opposed one mostly lie within a few meV, so a difference this large probably comes from another filling of the 4f orbitals. So the order is in doubt."]}}